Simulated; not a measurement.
{"formula": "Ba2SrUO6", "space_group": "R-3", "property": "large polarons", "method": {"name": "r²SCAN, by Fröhlich's model and Feynman's solution of it, from the band masses, the Born charges and the vibrations at Γ", "program": "dft", "known_error": "In our tests on six simple semiconductors and halides, the electrons' coupling lay within 20% of the value that follows from measurements in five (listed by Devreese, arXiv:cond-mat/0004497) and was half of it in CuCl (whose measured phonon we took from memory), and holes, edges of d or f bands and compounds of Pb, Bi or Po weren't tested."}, "notes": ["Spin–orbit coupling is left out. Where an edge is made of the levels of U, other than s levels, it can change that carrier's mass severalfold, and the other values change with the mass.", "Masses are in electron masses, at the polar phonons' energy from each band edge, and α is the Fröhlich coupling. The model leaves out short-range forces, which can trap a carrier whatever its α.", "Here k is in the reciprocal vectors of the cell that is given.", "The remaining notes are on the crystal's structure and ground state.", "A real form can lie above another if it is made at high pressure or temperature. DFT can also misrank two forms, as r²SCAN puts rutile above anatase, and hcp Co above bcc.", "Where empty 5f levels set the gap, that in r²SCAN can be far narrower than a hybrid functional's, and we haven't tested it against measurement.", "With spin–orbit coupling a gap in r²SCAN is usually too narrow, so it needn't be nearer the real one than the gap without."], "caution": "Some of these results are doubtful; see the notes after them.", "values": {"electron_frohlich_coupling": null, "electron_polaron_binding_meV": null, "electron_polaron_mass_m_e": null, "hole_frohlich_coupling": null, "hole_polaron_binding_meV": null, "hole_polaron_mass_m_e": null, "mean_longitudinal_polar_phonon_meV": null}, "structure": {"cell": {"a": 6.331, "c": 15.067}, "sites": [["Ba", "6c", 0, 0, 0.2539], ["Sr", "3a", 0, 0, 0], ["U", "3b", 0, 0, 0.5], ["O", "18f", 0.0352, 0.4366, 0.246]], "relaxed_in": "r²SCAN", "starting_structure": "a calculated one from the Materials Project"}, "ground_state": {"method": "r²SCAN", "program": "dft", "energy_above_hull_meV_per_atom": 7, "magnetic_order": "none"}, "notes_on_the_results": {"notes": ["A vibration at Γ is too near zero to tell whether the crystal would distort. It lies at 23i cm⁻¹, and its kinetic energy is 72% O and 28% Ba.", "ε∞ is 3.90. What follows is for the undistorted crystal, and leaves out any vibration that stays imaginary with the long wave's own field. By the others, 1/ε∞ − 1/ε₀, as a mean over directions, is 0.206. The longitudinal polar modes that screen most lie between 15 and 80 meV. One mean stands for them only roughly. Of all this, only ε∞ counts as a value.", "Electrons, at the zone-boundary point k = (0, 0, 1.5): the conductivity mass is 86, and α uses ⟨√m⟩² = 92. Summed over the polar modes, α is 36.70, and with a mean phonon of 44 meV the length √(ħ/2mω) is 1.0 Å. The polaron is bound by 6350 meV, and its mass is 4400000. With the band's anisotropy, the coupling is taken to add to the polaron's mass as α = 40.40 would in a round band. The polaron's binding and mass are unsure, since so strongly coupled a carrier may well trap itself and hop, which a large polaron's model doesn't describe. None of these numbers for the electrons counts as a value, since the crystal may distort, and since in r²SCAN another valley at the zone-boundary point k = (0.5, 0, 0.5), or a flat stretch of the band, lies within 0.05 eV of their edge, and the model leaves that out.", "Holes, at the zone-boundary point k = (0, 0.5, 1): the conductivity mass is 2.4, and α uses ⟨√m⟩² = 3.4. Summed over the polar modes, α is 7.24, and with a mean phonon of 43 meV the length √(ħ/2mω) is 5.1 Å. The polaron is bound by 365 meV, and its mass is 350. With the band's anisotropy, the coupling is taken to add to the polaron's mass as α = 10.59 would in a round band. By direction and band, the masses run from about 0.89 to 12 or more, so one mass stands for them only roughly. The polaron's binding and mass are unsure, since so strongly coupled a carrier may well trap itself and hop, which a large polaron's model doesn't describe. Another valley at Γ, 0.09 eV further from the gap, is left out. None of these numbers for the holes counts as a value, since the crystal may distort.", "The remaining notes are on the crystal's structure and ground state.", "The crystal lies 7 meV per atom above another structure of this formula, one from the Materials Project in space group P2_1/c."]}, "run_times": {"this_property": ["r²SCAN DFPT Γ-point phonons, permittivity and Born charges with their ground state (10 atoms, 98 k-points, 256-point k-mesh for the field's response in a reduced basis, 640-point k-mesh for the sum of the electric susceptibility): 6.8 min on 16 vCPUs (Intel Xeon).", "r²SCAN single point with band energies, 7 runs (10 atoms, 4×4×4 k-mesh): from 9 s (bands at 3 k-points) to 20 s (bands at 77 k-points) on 4 vCPUs (Intel Xeon), summing to 87 s.", "r²SCAN single point with band energies (10 atoms, 4×4×4 k-mesh, bands at 189 k-points): 15 s on 16 vCPUs (Intel Xeon).", "Together these used 2.0 vCPU-hours."]}}